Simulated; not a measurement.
{"formula": "Mg2SnO4", "space_group": "Fd-3m", "property": "spin–orbit splittings at the band edges", "method": {"name": "r²SCAN with spin–orbit coupling", "program": "dft", "known_error": "In our tests on 11 semiconductors with no atom heavier than tellurium, r²SCAN's split-off energies were typically 5% under the measured ones (in Carrier and Wei, arXiv:cond-mat/0403409), while its gaps are usually too narrow, and its spin splittings have had only one test against measurement (Sakano et al., arXiv:1205.3005)."}, "notes": ["The bands, and so the gap, were made self-consistent with spin–orbit coupling, with no atom moved.", "The crystal has an inversion, which with time reversal keeps every level twofold, so no band's spins are split.", "The remaining notes are on the crystal's structure and ground state.", "The gap in r²SCAN is typically 20 to 30% too narrow, by our tests."], "caution": "The crystal's structure or ground state is in some doubt; see the notes after the results.", "values": {"r²SCAN_gap_without_the_coupling_eV": 2.73, "r²SCAN_gap_with_the_coupling_eV": 2.72, "valence_top_at": "Γ", "conduction_bottom_at": "Γ", "valence_split_off_energy_eV": 0.026, "valence_spin_splitting_meV": 0, "valence_spin_splitting_coefficient_α_eV_Å": 0, "conduction_spin_splitting_meV": 0, "conduction_spin_splitting_coefficient_α_eV_Å": 0}, "structure": {"origin_choice": 2, "cell": {"a": 8.572}, "sites": [["Mg", "16c", 0, 0, 0], ["Sn", "8b", 0.375, 0.375, 0.375], ["O", "32e", 0.2424, 0.2424, 0.2424]], "relaxed_in": "r²SCAN", "starting_structure": "a calculated one from the Alexandria database"}, "ground_state": {"method": "r²SCAN", "program": "dft", "energy_above_hull_meV_per_atom": 37, "magnetic_order": "none"}, "notes_on_the_results": {"notes": ["Without the coupling, the valence edge at Γ is a threefold level. With it, the edge there is fourfold, counting spins, and a twofold level lies 26 meV lower, which is the split-off energy.", "Without the coupling, the conduction edge isn't a threefold level that lies clear of the other bands, so it gets no split-off energy.", "The remaining notes are on the crystal's structure and ground state.", "The crystal lies 37 meV per atom above another structure of this formula, one from Alexandria in space group P4_122."]}, "run_times": {"this_property": ["r²SCAN+SOC single point with band energies (14 atoms, 4×4×4 k-mesh, with a search for the band edges over many further k-points): 6 s on 16 vCPUs (AMD EPYC)."]}}